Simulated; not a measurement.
{"formula": "V2Pd4Au3", "space_group": "C2/m", "property": "magnetic moments under pressure", "method": {"name": "r²SCAN, from cells of slightly less and more volume with the shape and atoms relaxed, at 0 K", "program": "dft", "known_error": "In our tests of r²SCAN on three strongly magnetic metals, the net moment's fall with pressure was within 12% of the measured one in two of them, but three times too small in YFe₂, and in 29 crystals whose d ln m/d ln V was 1 or more, another meta-GGA found no magnetic order in half, and typically differed by a factor of two in the rest."}, "notes": ["The values leave out spin–orbit coupling.", "The remaining notes are on the crystal's structure and ground state.", "r²SCAN can give a metal moments that are too large, or that the real one lacks, and can choose the wrong order."], "caution": "The crystal's structure or ground state is in some doubt; see the notes after the results.", "structure": {"cell": {"a": 9.196, "b": 2.817, "c": 11.633, "beta": 111.26}, "sites": [["V", "4i", 0.4481, 0, 0.7797], ["Pd", "4i", 0.2185, 0, 0.8864], ["Pd", "4i", 0.324, 0, 0.3246], ["Au", "2a", 0, 0, 0], ["Au", "4i", 0.1067, 0, 0.4396]], "relaxed_in": "r²SCAN", "starting_structure": "a calculated one from the Alexandria database"}, "values": {"log_moment_slope_with_log_volume": 1.31, "hydrostatic_bulk_modulus_GPa": 163}, "ground_state": {"method": "r²SCAN", "program": "dft", "energy_above_hull_meV_per_atom": 41, "magnetic_order": "antiferromagnetic"}, "notes_on_the_results": {"notes": ["With 2% less and more volume (steps of 0.02 in ln V), and the shape and atoms relaxed, in the same magnetic order, the pressure changes by +3.43 and −3.07 GPa, which is a bulk modulus of 163 GPa. Each 1% of volume changes a by 0.29%, b by 0.38% and c by 0.33%, and the angles too.", "The integral of the spin density's size, which is 0.56 μB per atom, changes by −2.68% when squeezed and by +2.54% when stretched, so d ln m/d ln V is 1.31.", "The remaining notes are on the crystal's structure and ground state.", "In its magnetic order, a distortion strains the crystal by up to 0.4%, which is averaged out in the structure that is given."]}, "run_times": {"this_property": ["r²SCAN relaxation in a fixed cell, 11 runs (18 atoms, 352 k-points, spin-polarised): from 52 s (2 steps) to 7.0 min (3 steps) on 16 vCPUs, summing to 25 min."]}}